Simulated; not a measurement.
{"formula": "AgAsO2", "space_group": "C2", "property": "relaxed structure and formation energy", "method": {"name": "r²SCAN", "program": "dft", "known_error": "On oxides and halides in our tests, it missed measured formation enthalpies by 0.07 eV per atom and volumes by 1% on average. Its competing phases and elements may have used any of our builds. Put on one zero, their energies agreed within 0.13 meV per atom in nine of ten, but about one magnetic run in fifty ended in another state."}, "notes": ["A learned potential took the relaxation's first steps, and DFT finished it. No distortion of lower symmetry was looked for, except any that an order of spins or orbitals brings, so the crystal may be unstable against one.", "The hull is built from a list of measured and predicted phases of these elements, in the same method. Most of those were relaxed by a learned potential and then loosely by DFT, which in a few left the potential's cell as it was.", "In our tests the cohesive energies of 22 transition metals missed by 0.4 eV per atom on average, and a compound carries its elements' errors in proportion.", "A label such as O1 counts that element's sites, in the structure's order.", "The formation energy is relative to fcc Ag, black As (not its usual form) and O₂ molecules.", "Our list of phases has no other structure of this formula, so none was compared.", "The relaxed crystal is itself among the listed phases, one from the Materials Project.", "r²SCAN puts Cu's and Ag's filled d levels too high, so such a compound's gap is typically 0.8 to 1.5 eV too narrow, and can close."], "values": {"formation_energy_eV_per_atom": -0.885, "energy_above_hull_meV_per_atom": 53, "cohesive_energy_eV_per_atom": 3.74, "band_gap_eV": 2.76, "gap_is_direct": false, "least_direct_gap_eV": 2.94, "density_g_per_cm3": 5.35, "volume_Å3_per_atom": 16.68, "magnetic_order": "none", "dimensions_of_bonding": 3, "is_polar": true, "nearest_neighbours_Å": {"As–O": 1.7, "Ag–O": 2.32}, "neighbours": {"Ag": "4 O at 2.32 to 2.62 Å and 1 As at 2.47 Å [2 more As at 3.28 to 3.31 Å]", "As": "3 O (1 at 1.70, 1 at 1.81 and 1 at 1.82 Å) and 1 Ag at 2.47 Å", "O1": "2 As at 1.81 and 1.82 Å (123° apart) and 1 Ag at 2.62 Å", "O2": "1 As at 1.70 Å and 3 Ag (1 at 2.32, 1 at 2.48 and 1 at 2.51 Å)"}, "shortest_distances_of_other_pairs_Å": {"Ag–Ag": 3.58}, "lowest_mixture_of_other_formulas": [{"formula": "As2O3", "space_group": "P2_1/c", "share_of_atoms": 0.417, "formation_energy_eV_per_atom": -1.265, "structure_is_from": "the Materials Project"}, {"formula": "AgAsO3", "space_group": "R-3", "share_of_atoms": 0.417, "formation_energy_eV_per_atom": -0.987, "structure_is_from": "the Materials Project"}, {"formula": "Ag", "share_of_atoms": 0.167}], "energy_above_that_mixture_meV_per_atom": 53}, "structure": {"cell": {"a": 9.373, "b": 4.515, "c": 6.743, "beta": 110.75}, "sites": [["Ag", "4c", 0.1142, 0, 0.3272], ["As", "4c", 0.1657, 0.9406, 0.8324], ["O", "4c", 0.2131, 0.5579, 0.9033], ["O", "4c", 0.2255, 0.4964, 0.3197]], "relaxed_in": "r²SCAN", "before_relaxation": {"source": "a calculated one from the Materials Project", "space_group": "C2", "cell": {"a": 9.502, "b": 4.598, "c": 6.915, "beta": 111.23}, "sites": [["Ag", "4c", 0.1167, 0, 0.3282], ["As", "4c", 0.1654, 0.9435, 0.8322], ["O", "4c", 0.2128, 0.5602, 0.9031], ["O", "4c", 0.2259, 0.4963, 0.3197]]}}, "notes_on_the_results": {"notes": ["Through its 4 O, Ag shares edges with 2 Ag and 1 As, and corners with 2 Ag (Ag–O–Ag 130°) and 3 As. Through its 3 O, As shares an edge with 1 Ag, and corners with 3 Ag and 2 As (As–O–As 123°).", "No moments survive from a start with parallel spins.", "The band gap is indirect, from the zone-boundary point k = (1, 0, −0.5) to a point near k = (0.58, 0, 0.2). The least direct gap lies at a point near k = (0.8, 0, 0.2). Here k is in the reciprocal axes of the conventional cell."]}, "run_times": {"relaxation_and_ground_state": ["r²SCAN single point, 2 runs (8 atoms): 20 s (288 k-points) and 22 s (72 k-points, spin-polarised) on 4 vCPUs.", "r²SCAN relaxation (8 atoms, 72 k-points, 7 steps): 23 s on 4 vCPUs (Intel Xeon).", "r²SCAN single point with band energies, 2 runs (8 atoms, 72 k-points): 14 s (bands at 38 k-points) and 25 s (bands at 143 k-points) on 4 vCPUs.", "Together these used 6.9 vCPU-minutes."]}}